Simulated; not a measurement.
{"material": "amorphous Al₀.₇Y₀.₃O₁.₅ on Si", "family": "amorphous insulators on silicon, germanium and other cubic channels", "design": {"channel": "Si", "host": "Al", "guest": "Y", "share": 0.3, "nitrogen": 0}, "what": "one periodic stack of amorphous Al₀.₇Y₀.₃O₁.₅ and Si(001), with two interfaces", "formula": "Al35Y15O91Si88", "method": "A stack is periodic, with two abrupt interfaces on Si(001), and has no native oxide, interlayer, hydrogen or fixed charge. The insulator has just enough extra anions to take the electrons of the faces' cut bonds. The insulator was melted and quenched between the faces by the learned potential PET-MAD, with every mass set to 25 u, under restraints that keep the channel whole, its back bonds free of anions, the anions apart and the film unpolarised. Then r²SCAN relaxed it for up to about eight steps at one k-point, with the channel's inner planes held, and lined up the two sides by the potentials at their atoms. The insulator's edges are medians over 6 cells of the glass alone, which PET-MAD quenched and r²SCAN relaxed. They are from PBE0 with 1/ε∞ of exact exchange, in one snapshot of PET-MAD's zero-point and 300 K vibrations. The channel's edges are HSE06's at r²SCAN's lattice, with the valence edge raised as spin–orbit coupling raises r²SCAN's. The code is our DFT code, but for the channel's lattice and spin–orbit shift and the glass's ε∞, which are VASP's.", "check_against_measurements": {"summary": "This method failed its check, against internal photoemission from one group on 12 channels and photoemission from seven groups on silicon. Between channels, a change in the insulator's conduction edge over the channel's valence edge was 0.68 eV off (root mean square), where 0.5 was allowed and predicting no change gives 0.70. A change of insulator was 0.69 eV off for electrons, against 0.64, and 0.87 for holes, against 0.92. Without silica, both were about twice as far off as predicting no change. Against internal photoemission, the conduction edges of insulators other than silica lay 0.5 eV too low on silicon, on average, and 0.5 eV too high on germanium. Barriers for holes were 0.7 eV too high on average, and Al₂O₃'s and HfO₂'s on silicon 0.9 to 2.3 eV too high. Nine of the alloy channels weren't compared, SiGe among them. The channel's gap, which the barrier for electrons subtracts, is unchecked, as are the density, the permittivity and the bonds.", "properties": {}}, "caveats": ["The potential feels no long-range field, and it sets where the ions near the interface end up, and so the interface's dipole. Melting eight pairs again in r²SCAN moved their mean barriers by up to 0.7 eV, and the standard errors leave that out.", "A stack has a gap if r²SCAN gives it over 0.3 eV at its one k-point. The others are averaged in, and the mean is unsound if they are the majority.", "By our own rule, a cell is partly crystallised if its cations' strongest Bragg peak is over half a perfect crystal's. Glassy ones have 0.15 to 0.4 of it, and some lie between.", "The hybrid's gaps of these glasses can miss those of real films by about 2 eV either way. Silica's is 9.9 eV against a measured 8.9 (Afanas'ev and Stesmans, 2000)."], "why_null": "On silicon, melts by this potential put the conduction edges of Al₂O₃, AlN and ZrO₂ 0.9 to 1.7 eV below those from internal photoemission, so such melts' barriers are left null where the cations are mostly Al or mostly Zr.", "against_photoemission": "This very pair wasn't compared. In the check's Al₂O₃ on Si, the insulator's conduction edge over the channel's valence edge is 1.37 eV below the median of 4 series of measurements (whose values span 0.6 eV), and the barrier for holes is 1.87 eV above the median of 6 series of measurements (whose values span 1.0 eV). This design may miss by another amount.", "this_stack": {"electron_barrier_ev": null, "hole_barrier_ev": null, "r2scan_gap_at_one_k_point_ev": 1.283}, "mean_of_all_stacks": {"electron_barrier_ev": null, "hole_barrier_ev": null, "percent_with_a_gap": 100.0}, "partly_crystallised": false, "strongest_bragg_peak_of_the_cations": 0.148, "mean_atom_of_the_channel_faces": {"bonds_to_insulator_anions": 2.0, "bonds_to_insulator_cations": 0.0, "bonds_along_the_face": 0.0, "share_with_under_four_bonds": 0.0}, "largest_force_left_ev_angstrom": 0.063, "quench_ps": 13.8, "structure_from_learned_potential": {"lattice_angstrom": [[10.88, 0.0, 0.0], [0.0, 10.88, 0.0], [0.0, 0.0, 31.429]], "sites_fractional": [["Si", 0.0079, 0.0202, 0.4324], ["Si", 0.216, 0.2261, 0.4356], ["Si", 0.0113, 0.5127, 0.435], ["Si", 0.2192, 0.7351, 0.429], ["Si", 0.5312, 0.0121, 0.4413], ["Si", 0.7228, 0.2374, 0.4368], ["Si", 0.5094, 0.5238, 0.4281], ["Si", 0.7158, 0.7276, 0.4305], ["Si", 0.1181, 0.3704, 0.391], ["Si", 0.3743, 0.1197, 0.3972], ["Si", 0.1125, 0.8777, 0.3881], ["Si", 0.3687, 0.6321, 0.3873], ["Si", 0.6179, 0.3726, 0.3901], ["Si", 0.868, 0.1333, 0.3916], ["Si", 0.6195, 0.877, 0.3895], ["Si", 0.8685, 0.6208, 0.3918], ["Si", 0.9951, 0.2499, 0.3463], ["Si", 0.2517, 0.9993, 0.3484], ["Si", 0.9931, 0.7458, 0.3464], ["Si", 0.2466, 0.4966, 0.3469], ["Si", 0.4937, 0.2446, 0.3484], ["Si", 0.7505, 0.0009, 0.3473], ["Si", 0.4968, 0.7538, 0.3452], ["Si", 0.7478, 0.495, 0.347], ["Si", 0.125, 0.125, 0.3029], ["Si", 0.375, 0.375, 0.3029], ["Si", 0.125, 0.625, 0.3029], ["Si", 0.375, 0.875, 0.3029], ["Si", 0.625, 0.125, 0.3029], ["Si", 0.875, 0.375, 0.3029], ["Si", 0.625, 0.625, 0.3029], ["Si", 0.875, 0.875, 0.3029], ["Si", 0.0, 0.0, 0.2596], ["Si", 0.25, 0.25, 0.2596], ["Si", 0.0, 0.5, 0.2596], ["Si", 0.25, 0.75, 0.2596], ["Si", 0.5, 0.0, 0.2596], ["Si", 0.75, 0.25, 0.2596], ["Si", 0.5, 0.5, 0.2596], ["Si", 0.75, 0.75, 0.2596], ["Si", 0.125, 0.375, 0.2164], ["Si", 0.375, 0.125, 0.2164], ["Si", 0.125, 0.875, 0.2164], ["Si", 0.375, 0.625, 0.2164], ["Si", 0.625, 0.375, 0.2164], ["Si", 0.875, 0.125, 0.2164], ["Si", 0.625, 0.875, 0.2164], ["Si", 0.875, 0.625, 0.2164], ["Si", 0.0, 0.25, 0.1731], ["Si", 0.25, 0.0, 0.1731], ["Si", 0.0, 0.75, 0.1731], ["Si", 0.25, 0.5, 0.1731], ["Si", 0.5, 0.25, 0.1731], ["Si", 0.75, 0.0, 0.1731], ["Si", 0.5, 0.75, 0.1731], ["Si", 0.75, 0.5, 0.1731], ["Si", 0.125, 0.125, 0.1298], ["Si", 0.375, 0.375, 0.1298], ["Si", 0.125, 0.625, 0.1298], ["Si", 0.375, 0.875, 0.1298], ["Si", 0.625, 0.125, 0.1298], ["Si", 0.875, 0.375, 0.1298], ["Si", 0.625, 0.625, 0.1298], ["Si", 0.875, 0.875, 0.1298], ["Si", 0.0016, 0.0017, 0.0833], ["Si", 0.2563, 0.2501, 0.0848], ["Si", 0.0102, 0.4907, 0.0863], ["Si", 0.2567, 0.7515, 0.0861], ["Si", 0.5023, 0.9971, 0.0868], ["Si", 0.7578, 0.249, 0.082], ["Si", 0.5053, 0.494, 0.0844], ["Si", 0.757, 0.7477, 0.0889], ["Si", 0.1494, 0.3859, 0.0385], ["Si", 0.3864, 0.1253, 0.042], ["Si", 0.138, 0.8801, 0.0419], ["Si", 0.3901, 0.6322, 0.0429], ["Si", 0.6353, 0.3769, 0.0369], ["Si", 0.8892, 0.129, 0.0336], ["Si", 0.6406, 0.8783, 0.0466], ["Si", 0.8873, 0.6248, 0.0482], ["Si", 0.0504, 0.2465, 0.9929], ["Si", 0.2451, 0.023, 0.9969], ["Si", 0.0264, 0.7326, 0.0047], ["Si", 0.2524, 0.5496, 0.9932], ["Si", 0.5305, 0.2232, 0.9963], ["Si", 0.7344, 0.0093, 0.996], ["Si", 0.542, 0.737, 0.0032], ["Si", 0.7559, 0.5296, 0.9993], ["O", 0.3275, 0.3177, 0.8854], ["O", 0.9269, 0.7821, 0.8775], ["Al", 0.3944, 0.0004, 0.6648], ["O", 0.9517, 0.7915, 0.9666], ["O", 0.458, 0.3655, 0.7899], ["O", 0.1768, 0.8107, 0.5665], ["O", 0.666, 0.7339, 0.7096], ["O", 0.1588, 0.4714, 0.6552], ["Al", 0.7663, 0.6661, 0.7504], ["O", 0.1964, 0.1103, 0.5467], ["O", 0.4994, 0.9505, 0.4894], ["Al", 0.593, 0.3056, 0.8105], ["O", 0.2682, 0.525, 0.5404], ["Al", 0.8383, 0.0532, 0.5789], ["O", 0.0555, 0.5674, 0.5807], ["Al", 0.0708, 0.1756, 0.58], ["Al", 0.4001, 0.4124, 0.7408], ["O", 0.5368, 0.2135, 0.855], ["Al", 0.2084, 0.0319, 0.8105], ["O", 0.3003, 0.5257, 0.7624], ["O", 0.0096, 0.0636, 0.8825], ["O", 0.3191, 0.5515, 0.9473], ["O", 0.1101, 0.9121, 0.8203], ["Al", 0.5807, 0.8762, 0.5367], ["O", 0.1518, 0.7024, 0.729], ["O", 0.655, 0.6441, 0.9841], ["Al", 0.6738, 0.9519, 0.9002], ["Y", 0.1145, 0.64, 0.5168], ["Y", 0.1113, 0.9874, 0.6564], ["O", 0.2673, 0.0878, 0.6868], ["Al", 0.6179, 0.1454, 0.7278], ["O", 0.2934, 0.9867, 0.9492], ["Y", 0.2874, 0.9426, 0.5184], ["Al", 0.293, 0.1461, 0.7399], ["O", 0.1259, 0.107, 0.4469], ["O", 0.4074, 0.3058, 0.5425], ["O", 0.3514, 0.7806, 0.8901], ["Y", 0.0237, 0.5419, 0.7067], ["O", 0.1583, 0.3262, 0.5757], ["Al", 0.3169, 0.7883, 0.5981], ["Al", 0.916, 0.5941, 0.6098], ["O", 0.5237, 0.9663, 0.81], ["O", 0.3841, 0.4072, 0.6209], ["O", 0.6289, 0.1238, 0.4499], ["O", 0.1669, 0.5562, 0.877], ["O", 0.4684, 0.2568, 0.9518], ["O", 0.4606, 0.1161, 0.7409], ["O", 0.6333, 0.7397, 0.5551], ["O", 0.4865, 0.0992, 0.6367], ["Al", 0.0349, 0.2601, 0.8], ["O", 0.6667, 0.2047, 0.7762], ["O", 0.1204, 0.6216, 0.443], ["O", 0.5122, 0.9841, 0.8977], ["O", 0.9889, 0.9844, 0.5902], ["O", 0.7968, 0.5377, 0.5742], ["O", 0.8401, 0.5173, 0.9565], ["O", 0.5424, 0.4889, 0.552], ["Al", 0.983, 0.9171, 0.8552], ["O", 0.4883, 0.8103, 0.9633], ["O", 0.4052, 0.5773, 0.8542], ["O", 0.4222, 0.8674, 0.5618], ["O", 0.7054, 0.0054, 0.728], ["Al", 0.466, 0.0674, 0.8516], ["Y", 0.0027, 0.4602, 0.9015], ["O", 0.7499, 0.9629, 0.5405], ["O", 0.3037, 0.0731, 0.8528], ["O", 0.9143, 0.1973, 0.5624], ["O", 0.6623, 0.2362, 0.6849], ["Al", 0.206, 0.5069, 0.598], ["O", 0.6157, 0.6213, 0.4434], ["O", 0.8209, 0.5742, 0.8751], ["O", 0.492, 0.4541, 0.6972], ["O", 0.9815, 0.3852, 0.768], ["Y", 0.6912, 0.4404, 0.6755], ["Al", 0.7389, 0.4322, 0.8754], ["Al", 0.8508, 0.8758, 0.505], ["Y", 0.8033, 0.882, 0.6825], ["O", 0.6348, 0.1182, 0.9854], ["O", 0.2864, 0.9855, 0.7646], ["Al", 0.3048, 0.669, 0.7392], ["Y", 0.7512, 0.0289, 0.7974], ["O", 0.474, 0.9114, 0.703], ["Y", 0.2784, 0.4367, 0.8316], ["O", 0.294, 0.3016, 0.7223], ["O", 0.4331, 0.4757, 0.4682], ["O", 0.427, 0.769, 0.7647], ["O", 0.7519, 0.0479, 0.6261], ["Al", 0.8231, 0.714, 0.8362], ["O", 0.0944, 0.3161, 0.85], ["O", 0.7567, 0.0584, 0.8696], ["O", 0.1637, 0.1696, 0.7812], ["O", 0.8949, 0.6162, 0.7943], ["O", 0.2936, 0.8976, 0.6381], ["O", 0.9475, 0.9702, 0.4756], ["O", 0.5955, 0.4241, 0.8961], ["Al", 0.2539, 0.2617, 0.5353], ["O", 0.2442, 0.7855, 0.4777], ["O", 0.7721, 0.3042, 0.4792], ["O", 0.6854, 0.7085, 0.7989], ["Al", 0.6414, 0.5976, 0.5773], ["Y", 0.2446, 0.2891, 0.655], ["O", 0.8524, 0.3169, 0.8861], ["Al", 0.8833, 0.165, 0.869], ["O", 0.398, 0.667, 0.6917], ["Al", 0.4026, 0.8889, 0.9264], ["O", 0.9824, 0.486, 0.486], ["O", 0.5875, 0.5696, 0.6305], ["Al", 0.3047, 0.6245, 0.8968], ["O", 0.1483, 0.1326, 0.9802], ["Al", 0.5121, 0.759, 0.7135], ["Al", 0.8432, 0.4604, 0.7845], ["O", 0.7668, 0.5037, 0.7369], ["Al", 0.4318, 0.5503, 0.651], ["O", 0.0517, 0.3064, 0.9446], ["Al", 0.5027, 0.3584, 0.5853], ["O", 0.9324, 0.7566, 0.6217], ["O", 0.9562, 0.7768, 0.5303], ["O", 0.9826, 0.9523, 0.7053], ["O", 0.8869, 0.5131, 0.657], ["O", 0.3219, 0.6333, 0.6134], ["Al", 0.6346, 0.1597, 0.6358], ["O", 0.7432, 0.9337, 0.9504], ["O", 0.2401, 0.2885, 0.4813], ["Y", 0.8048, 0.7187, 0.9305], ["O", 0.091, 0.1697, 0.6349], ["Y", 0.861, 0.3807, 0.5319], ["Y", 0.026, 0.8311, 0.7591], ["Y", 0.5138, 0.7379, 0.8363], ["Al", 0.4437, 0.9528, 0.7593], ["O", 0.8945, 0.7257, 0.7202], ["O", 0.637, 0.2906, 0.6024], ["Al", 0.4833, 0.3148, 0.9004], ["O", 0.6783, 0.8003, 0.878], ["O", 0.723, 0.4068, 0.8188], ["O", 0.8779, 0.8765, 0.8085], ["O", 0.1245, 0.629, 0.9856], ["Y", 0.1856, 0.1826, 0.9029], ["Al", 0.0125, 0.8262, 0.5792], ["O", 0.9089, 0.1634, 0.8124], ["O", 0.7491, 0.7971, 0.474], ["Al", 0.4076, 0.4653, 0.521]]}, "structure_after_r2scan": {"lattice_angstrom": [[10.88, 0.0, 0.0], [0.0, 10.88, 0.0], [0.0, 0.0, 31.429]], "sites_fractional": [["Si", 0.0051, 0.0177, 0.4327], ["Si", 0.2124, 0.2232, 0.4358], ["Si", 0.0101, 0.5127, 0.4334], ["Si", 0.2172, 0.7343, 0.4287], ["Si", 0.5284, 0.0132, 0.4411], ["Si", 0.7218, 0.2358, 0.4367], ["Si", 0.5062, 0.5205, 0.428], ["Si", 0.7097, 0.7252, 0.4306], ["Si", 0.117, 0.3683, 0.3909], ["Si", 0.3726, 0.1201, 0.3976], ["Si", 0.1107, 0.8768, 0.3882], ["Si", 0.3676, 0.6315, 0.3876], ["Si", 0.6169, 0.3713, 0.3904], ["Si", 0.8672, 0.1324, 0.3918], ["Si", 0.6171, 0.8766, 0.3896], ["Si", 0.8656, 0.6212, 0.3919], ["Si", 0.9941, 0.2485, 0.346], ["Si", 0.2507, 0.9989, 0.3484], ["Si", 0.9919, 0.7446, 0.3462], ["Si", 0.2459, 0.496, 0.3468], ["Si", 0.4935, 0.2439, 0.3482], ["Si", 0.7496, 0.9997, 0.3473], ["Si", 0.4958, 0.7529, 0.3451], ["Si", 0.7466, 0.4942, 0.3469], ["Si", 0.125, 0.125, 0.3029], ["Si", 0.375, 0.375, 0.3029], ["Si", 0.125, 0.625, 0.3029], ["Si", 0.375, 0.875, 0.3029], ["Si", 0.625, 0.125, 0.3029], ["Si", 0.875, 0.375, 0.3029], ["Si", 0.625, 0.625, 0.3029], ["Si", 0.875, 0.875, 0.3029], ["Si", 0.0, 0.0, 0.2596], ["Si", 0.25, 0.25, 0.2596], ["Si", 0.0, 0.5, 0.2596], ["Si", 0.25, 0.75, 0.2596], ["Si", 0.5, 0.0, 0.2596], ["Si", 0.75, 0.25, 0.2596], ["Si", 0.5, 0.5, 0.2596], ["Si", 0.75, 0.75, 0.2596], ["Si", 0.125, 0.375, 0.2164], ["Si", 0.375, 0.125, 0.2164], ["Si", 0.125, 0.875, 0.2164], ["Si", 0.375, 0.625, 0.2164], ["Si", 0.625, 0.375, 0.2164], ["Si", 0.875, 0.125, 0.2164], ["Si", 0.625, 0.875, 0.2164], ["Si", 0.875, 0.625, 0.2164], ["Si", 0.0, 0.25, 0.1731], ["Si", 0.25, 0.0, 0.1731], ["Si", 0.0, 0.75, 0.1731], ["Si", 0.25, 0.5, 0.1731], ["Si", 0.5, 0.25, 0.1731], ["Si", 0.75, 0.0, 0.1731], ["Si", 0.5, 0.75, 0.1731], ["Si", 0.75, 0.5, 0.1731], ["Si", 0.125, 0.125, 0.1298], ["Si", 0.375, 0.375, 0.1298], ["Si", 0.125, 0.625, 0.1298], ["Si", 0.375, 0.875, 0.1298], ["Si", 0.625, 0.125, 0.1298], ["Si", 0.875, 0.375, 0.1298], ["Si", 0.625, 0.625, 0.1298], ["Si", 0.875, 0.875, 0.1298], ["Si", 0.9998, 0.0017, 0.084], ["Si", 0.2544, 0.2504, 0.0851], ["Si", 0.0087, 0.4914, 0.0867], ["Si", 0.2551, 0.7514, 0.0864], ["Si", 0.501, 0.9973, 0.0872], ["Si", 0.7557, 0.2479, 0.0822], ["Si", 0.5041, 0.4937, 0.0848], ["Si", 0.7555, 0.7482, 0.0892], ["Si", 0.1437, 0.3837, 0.0386], ["Si", 0.3816, 0.1228, 0.0426], ["Si", 0.1325, 0.8782, 0.0428], ["Si", 0.3852, 0.6287, 0.0434], ["Si", 0.6304, 0.3736, 0.0372], ["Si", 0.8838, 0.1251, 0.034], ["Si", 0.6359, 0.876, 0.047], ["Si", 0.8834, 0.6235, 0.049], ["Si", 0.0426, 0.2417, 0.9947], ["Si", 0.2388, 0.0202, 0.9985], ["Si", 0.0199, 0.732, 0.0054], ["Si", 0.245, 0.5461, 0.9947], ["Si", 0.5238, 0.2196, 0.9969], ["Si", 0.7274, 0.0063, 0.9965], ["Si", 0.5366, 0.7342, 0.0044], ["Si", 0.7512, 0.5268, 0.0011], ["O", 0.3106, 0.3112, 0.8864], ["O", 0.913, 0.7734, 0.8773], ["Al", 0.3753, 0.9956, 0.6654], ["O", 0.9445, 0.7873, 0.9666], ["O", 0.4407, 0.3587, 0.7898], ["O", 0.1632, 0.8101, 0.5654], ["O", 0.6451, 0.7259, 0.71], ["O", 0.1396, 0.4663, 0.6554], ["Al", 0.7457, 0.6586, 0.7507], ["O", 0.1819, 0.1059, 0.5472], ["O", 0.4924, 0.9511, 0.4891], ["Al", 0.5742, 0.298, 0.8112], ["O", 0.2551, 0.518, 0.5395], ["Al", 0.8214, 0.0527, 0.5784], ["O", 0.0403, 0.5579, 0.579], ["Al", 0.0543, 0.1681, 0.58], ["Al", 0.3812, 0.4055, 0.7407], ["O", 0.5174, 0.2059, 0.8555], ["Al", 0.1905, 0.0248, 0.8112], ["O", 0.2813, 0.5183, 0.7628], ["O", 0.992, 0.0561, 0.883], ["O", 0.309, 0.5446, 0.9483], ["O", 0.092, 0.9049, 0.8204], ["Al", 0.5696, 0.8735, 0.5359], ["O", 0.1308, 0.6948, 0.7298], ["O", 0.6498, 0.6401, 0.986], ["Al", 0.6587, 0.9444, 0.9012], ["Y", 0.1061, 0.6394, 0.516], ["Y", 0.093, 0.9804, 0.656], ["O", 0.2472, 0.0803, 0.6876], ["Al", 0.5992, 0.1376, 0.729], ["O", 0.2842, 0.9777, 0.9512], ["Y", 0.2779, 0.9436, 0.5168], ["Al", 0.2742, 0.1392, 0.7404], ["O", 0.1253, 0.1017, 0.4482], ["O", 0.3923, 0.3002, 0.5441], ["O", 0.338, 0.772, 0.8919], ["Y", 0.0034, 0.537, 0.7058], ["O", 0.1415, 0.3206, 0.5758], ["Al", 0.302, 0.7872, 0.5968], ["Al", 0.9024, 0.5906, 0.6083], ["O", 0.5045, 0.9585, 0.8106], ["O", 0.3581, 0.4085, 0.62], ["O", 0.6283, 0.1224, 0.4512], ["O", 0.1504, 0.5475, 0.8788], ["O", 0.458, 0.2503, 0.9526], ["O", 0.4415, 0.1087, 0.7415], ["O", 0.6193, 0.7385, 0.5569], ["O", 0.4683, 0.0962, 0.6385], ["Al", 0.0164, 0.2526, 0.8006], ["O", 0.647, 0.1946, 0.7777], ["O", 0.1188, 0.6209, 0.4425], ["O", 0.4974, 0.9764, 0.8983], ["O", 0.9725, 0.9831, 0.5894], ["O", 0.7815, 0.5339, 0.5734], ["O", 0.833, 0.5132, 0.9576], ["O", 0.5243, 0.4862, 0.5518], ["Al", 0.9664, 0.9098, 0.8554], ["O", 0.4838, 0.8044, 0.9635], ["O", 0.3857, 0.5709, 0.8539], ["O", 0.4095, 0.866, 0.5609], ["O", 0.6859, 0.9967, 0.729], ["Al", 0.4482, 0.0591, 0.8524], ["Y", 0.9851, 0.4528, 0.9031], ["O", 0.7371, 0.9597, 0.5401], ["O", 0.2858, 0.0649, 0.8536], ["O", 0.8989, 0.1957, 0.5626], ["O", 0.6467, 0.2294, 0.6871], ["Al", 0.1928, 0.499, 0.597], ["O", 0.6119, 0.6176, 0.4445], ["O", 0.8034, 0.5666, 0.8756], ["O", 0.4708, 0.4476, 0.6963], ["O", 0.9625, 0.3772, 0.7686], ["Y", 0.6709, 0.4342, 0.6736], ["Al", 0.7222, 0.425, 0.8752], ["Al", 0.8407, 0.8756, 0.5043], ["Y", 0.7838, 0.8756, 0.6832], ["O", 0.6289, 0.1157, 0.9856], ["O", 0.2676, 0.9785, 0.7652], ["Al", 0.284, 0.6616, 0.7396], ["Y", 0.7312, 0.0202, 0.7984], ["O", 0.4538, 0.9044, 0.7034], ["Y", 0.2597, 0.4296, 0.8321], ["O", 0.2748, 0.2944, 0.7227], ["O", 0.4294, 0.4679, 0.4674], ["O", 0.407, 0.7617, 0.7653], ["O", 0.7337, 0.0495, 0.6253], ["Al", 0.8038, 0.7071, 0.8368], ["O", 0.0773, 0.3077, 0.8505], ["O", 0.7389, 0.0515, 0.8702], ["O", 0.1461, 0.1627, 0.782], ["O", 0.8734, 0.6085, 0.7943], ["O", 0.2774, 0.8942, 0.6375], ["O", 0.9404, 0.9692, 0.4756], ["O", 0.5785, 0.4169, 0.8954], ["Al", 0.2386, 0.2574, 0.5359], ["O", 0.2395, 0.7833, 0.478], ["O", 0.7716, 0.3029, 0.4794], ["O", 0.6658, 0.7022, 0.7994], ["Al", 0.6255, 0.5931, 0.5765], ["Y", 0.2248, 0.2845, 0.6552], ["O", 0.8352, 0.3094, 0.8866], ["Al", 0.8657, 0.1573, 0.8695], ["O", 0.3762, 0.6607, 0.6922], ["Al", 0.3915, 0.8801, 0.9278], ["O", 0.9796, 0.4864, 0.4844], ["O", 0.5668, 0.5654, 0.6297], ["Al", 0.289, 0.6161, 0.8978], ["O", 0.143, 0.1304, 0.9813], ["Al", 0.4914, 0.7519, 0.7139], ["Al", 0.8241, 0.4527, 0.784], ["O", 0.7482, 0.4962, 0.7363], ["Al", 0.4108, 0.5482, 0.6506], ["O", 0.037, 0.2994, 0.9459], ["Al", 0.4833, 0.3606, 0.5864], ["O", 0.9242, 0.752, 0.6207], ["O", 0.9443, 0.7738, 0.5293], ["O", 0.9636, 0.945, 0.7048], ["O", 0.8679, 0.5126, 0.656], ["O", 0.3027, 0.6325, 0.6131], ["Al", 0.6158, 0.1582, 0.6373], ["O", 0.7332, 0.9288, 0.9509], ["O", 0.2322, 0.2868, 0.4818], ["Y", 0.796, 0.7147, 0.9314], ["O", 0.0748, 0.1636, 0.6351], ["Y", 0.8624, 0.383, 0.5307], ["Y", 0.0069, 0.8258, 0.7591], ["Y", 0.4954, 0.7316, 0.8371], ["Al", 0.4245, 0.9457, 0.7598], ["O", 0.873, 0.7223, 0.7211], ["O", 0.6136, 0.2965, 0.6079], ["Al", 0.4667, 0.3077, 0.9011], ["O", 0.6649, 0.7938, 0.8782], ["O", 0.7051, 0.3986, 0.8188], ["O", 0.8597, 0.8693, 0.8091], ["O", 0.1201, 0.6296, 0.9873], ["Y", 0.1687, 0.177, 0.9036], ["Al", 0.9995, 0.8252, 0.5778], ["O", 0.8914, 0.1546, 0.8129], ["O", 0.7383, 0.7958, 0.4743], ["Al", 0.3934, 0.4565, 0.5194]]}, "definitions": "The barrier for holes is the channel's valence edge less the insulator's, and that for electrons is the insulator's conduction edge less the channel's. By our own rule, the glass's valence edge passes over one filled level for every 20 anions, which in oxides usually puts it 0.2 to 0.7 eV under the highest, and with nitrogen can put it further. Its conduction edge passes over up to as many empty levels that are spread over fewer than ten atoms.", "run_times": ["r²SCAN and HSE06 on the channel's crystal in our DFT code (8 atoms): 26 s on 16 vCPUs (Intel Xeon).", "melt, quench and vibrations of the glass with PET-MAD, 6 runs (115 atoms): 1,015 to 2,264 s each on 4 vCPUs (AMD EPYC, Intel Xeon).", "r²SCAN relaxation of the glass in our DFT code, 6 runs (115 atoms): 102 to 998 s each on 16 vCPUs (AMD EPYC, Intel Xeon).", "levels of the glass in our DFT code, once with HSE06 and twice with dielectric-dependent PBE0, 6 runs (115 atoms): 194 to 282 s each on 16 vCPUs (AMD EPYC, Intel Xeon).", "melt and quench of the insulator on the channel with PET-MAD, 10 runs (229 atoms): 695 to 1,360 s each on 16 vCPUs (AMD EPYC, Intel Xeon).", "r²SCAN relaxation of the stack in our DFT code, 10 runs (229 atoms): 89 to 233 s each on 16 vCPUs (AMD EPYC, Intel Xeon)."]}